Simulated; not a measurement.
{"formula": "Rb3Dy3TeS8", "space_group": "R-3m", "property": "refractive index and optical absorption", "method": {"name": "r²SCAN+rVV10 by independent particles, moved to HSE06's gap, without excitons, local fields, phonons or spin–orbit coupling", "program": "our DFT code", "known_error": "We have no test with 4f electrons held in the core, and in our tests on 54 other crystals with direct gaps over 1.2 eV, it missed the refractive index measured below the gap by 3% on average."}, "notes": ["If p, d or f levels of Te form a band edge, spin–orbit coupling mixes them, which can shrink the spread between polarisations. The 4f electrons of Dy are held in the core, so every transition from or to them is missing, and the real crystal can absorb light below these onsets.", "The onsets share the error of HSE06's gap. In our tests on six semiconductors with 4f electrons in the core, HSE06's gap was narrower than the measured one, mostly an edge of absorption, by 0.35 eV on average and by up to 0.6.", "Coordinates of k are in the reciprocal axes of the conventional cell.", "The remaining notes are on the crystal's structure and ground state.", "Dy is calculated as trivalent, with its 4f electrons held in the core, so their moment and levels are left out. Its PAW file is pslibrary's, regenerated with an added f projector that was set by agreement with VASP.", "The gap in r²SCAN+rVV10 is usually too narrow, but the 4f levels that are left out, above all Pr's and Tb's, can really lie inside a wide gap, and make the real one narrower still.", "The ground state's values with spin–orbit coupling are our DFT code's without it, plus the changes that VASP finds in r²SCAN, since our DFT code can't add it with our PAW files that hold 4f electrons in the core."], "caution": "Some of these results are doubtful; see the notes after them.", "values": {"refractive_index_at_long_wavelengths": 2.42, "electronic_permittivity": 5.84, "refractive_index_at_589_nm": 2.7, "refractive_index_at_589_nm_by_polarisation": {"across c": 2.83, "along c": 2.41}, "birefringence_at_long_wavelengths": 0.244, "birefringence_at_589_nm": 0.42, "abbe_number": null, "onset_of_direct_absorption_at_1_per_μm_eV": 2.64, "onset_above_band_gap_eV": 0.17, "onset_of_direct_absorption_at_10_per_μm_eV": 2.7, "direct_absorption_at_589_nm_per_μm": 0, "efficiency_of_an_ideal_solar_cell_0.5_μm_thick_by_direct_absorption_percent": 9.1}, "structure": {"cell": {"a": 7.967, "c": 23.177}, "sites": [["Rb", "9d", 0.5, 0, 0.5], ["Dy", "9e", 0.5, 0, 0], ["Te", "3a", 0, 0, 0], ["S", "6c", 0, 0, 0.2694], ["S", "18h", 0.163, 0.837, 0.0632]], "relaxed_in": "r²SCAN+rVV10", "starting_structure": "a calculated one from the Alexandria database"}, "ground_state": {"method": "r²SCAN+rVV10", "program": "our DFT code", "energy_above_hull_meV_per_atom": 14, "magnetic_order_without_4f_moments": "none"}, "notes_on_the_results": {"notes": ["Every transition is moved up by 0.41 eV, which makes the least direct gap 2.64 eV, as in HSE06. The band gap in HSE06 is 2.48 eV, and without phonons nothing is absorbed between the two.", "The transition across r²SCAN+rVV10's least direct gap, at the zone-boundary point k = (0.5, 0, 0.5), is allowed: its Kane energy 2|p|²/m is 2.74 eV, as a mean over polarisations (4.1 across c and 0.08 along c).", "Some polarisation reaches 1 per μm at 2.64 eV, and at 2.88 eV all of them do, a spread of 0.23 eV. By axis, it is first reached at 2.64 eV across c and 2.88 eV along c.", "Up to 10 eV, the mean ε₂, smoothed by 0.1 eV, has peaks of 5.2 at 2.9 eV, 5.8 at 3.6 eV, 7.5 at 4.3 eV and 6.2 at 7.1 eV.", "The mean index rises by 0.4394 from 656 to 486 nm, for an Abbe number of 3.9, which doesn't count, since the crystal absorbs at or near those wavelengths.", "Sunlight (AM1.5G) offers 6.5 mA/cm² above the band gap of 2.48 eV, of which a film 500 nm thick on a mirror, with no reflection at its front, absorbs 4.6 by direct transitions. With only the radiative loss of a perfect absorber with that gap, a film's efficiency would be 9.1%.", "Spin–orbit coupling, which is left out, narrows the least direct gap by an estimated 0.07 eV, and may move the onsets by as much."]}, "run_times": {"this_property": ["Our DFT code, HSE06 single point with band energies (15 atoms, 25 k-points, bands at 4 k-points): 3.1 min on 16 vCPUs (Intel Xeon).", "Our DFT code, r²SCAN+rVV10 single point with independent-particle optics (15 atoms, 50 k-points, 153 bands, k·p interpolation between the k-points): 1.7 min on 4 vCPUs (Intel Xeon).", "Our DFT code, r²SCAN+rVV10 single point with independent-particle optics (15 atoms, 50 k-points, 1 k-point for the optics, 43 empty bands): 61 s on 4 vCPUs (Intel Xeon).", "Together these used 60 vCPU-minutes."]}}